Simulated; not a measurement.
{"formula": "SrIrGeSi2", "space_group": "I4mm", "property": "optical response and colour of a metal", "method": {"name": "r²SCAN", "program": "dft", "known_error": "In our tests on 21 metals, its reflectance near 633 nm missed the measured one by 4 percentage points in the median, but by 19 to 28 in copper, TiN and AuAl₂, and in an earlier test by 38 in VN."}, "notes": ["The spectrum is that of independent particles, without local fields or spin–orbit coupling. The free electrons' damping isn't calculated, but taken as 0.1 eV. The transitions between bands are smeared by 0.1 eV, and their lifetimes, which would smooth peaks and dips, are left out.", "A reflectance is a flat surface's at normal incidence, and the colour is that of its mirror reflection in daylight. They and ε are means over polarisations. The film is free-standing and has that mean ε, and the sunlight is AM1.5G. The sphere is far smaller than the wavelength, and a value for a range is a mean over photon energy. The dip is the lowest clear local minimum from 390 to 750 nm, and its place is only rough.", "The lowest plasmon is taken as the first energy at which ε₁ rises through zero with an ε₂ under 2, or under 5 if that zero is sharp. The strongest peak of energy loss can lie far higher. Over 8 eV ε₁ often grazes zero, so the plasmon can be many eV wide, and another zero could have counted. Its energy hasn't been tested against measurement."], "structure": {"cell": {"a": 4.314, "c": 10.127}, "sites": [["Sr", "2a", 0, 0, 0], ["Ir", "2a", 0, 0, 0.3449], ["Ge", "2a", 0, 0, 0.5902], ["Si", "4b", 0, 0.5, 0.2449]], "relaxed_in": "r²SCAN", "starting_structure": "a calculated one from the Open Quantum Materials Database"}, "values": {"unscreened_plasma_energy_of_free_electrons_eV": 4.12, "least_unscreened_plasma_energy_over_polarisations_eV": 3.9, "polarisation_of_plasmon_and_onset": "along c", "lowest_plasmon_eV": 16.16, "interband_onset_eV": null, "reflectance_percent": {"450 nm": 42, "550 nm": 53, "633 nm": 60, "650 nm": 61}, "permittivity_at_633_nm": {"ε1": -9.2, "ε2": 15}, "dip_in_reflectance": {"wavelength_nm": 440, "reflectance_percent": 42}, "interband_ε2": {"0.5 eV": 62, "0.75 eV": 52, "1 eV": 39, "1.25 eV": 36, "1.5 eV": 33, "2 eV": 13, "3 eV": 14, "5 eV": 8.8}, "plasmonic_quality_−ε1/ε2_at_633_nm": 0.63, "colour_CIELAB": {"L*": 78, "a*": 1, "b*": 10, "C*": 10}, "sunlight_absorbed_by_an_opaque_piece_percent": 40, "daylight_through_a_10_nm_film_percent": 35, "width_of_hyperbolic_range_eV": 0.0, "absorption_of_a_small_sphere_in_water_um2_per_um3": {"400 to 700 nm": 18, "700 to 1350 nm": 5.0}, "mean_interband_ε2_from_800_to_2500_nm": 43}, "ground_state": {"method": "r²SCAN", "program": "dft", "energy_above_hull_meV_per_atom": 32, "magnetic_order": "none"}, "notes_on_the_results": {"notes": ["The free electrons' plasma energy is 4.12 eV (3.9 across c and 4.5 along c). The plasmon is given for light polarised along c, where the crystal conducts best. That polarisation's ε₁ first rises through zero at 1.85 eV, but with an ε₂ of 10 that is too damped to count as a plasmon. The lowest zero that is sharp, or has little loss, is the plasmon at 16.16 eV.", "Up to 8 eV, the mean ε₂ of the transitions between bands has a local peak of 65 at 0.6 eV. For light polarised along c, the ε₂ of the transitions between bands is already over 1 at 0.3 eV, the lowest energy that is looked at, so no onset is given. A clear window, in which it stays under 1 just above the plasmon, is looked for only where the plasmon lies under 5 eV.", "At 633 nm, by axis, ε is −15 + 17i across c and 1.9 + 9.4i along c. Depending on the polarisation, it reflects 71% across c and 38% along c, a contrast of 34 points by the unrounded values.", "Between 0.5 and 5 eV, a small sphere of it in water absorbs with its most prominent peak at 2.64 eV, where its cross-section for each volume is 25 μm² per μm³ and ε is −1.9 + 9.2i for the polarisation that absorbs most. By 5 eV that cross-section has risen further, to 55. The sphere's plasmon needs ε₁ near −3.5 and a small ε₂.", "From 5.02 eV to 6.16 eV, ε₁ is negative for one polarisation and positive for another, and that is the widest of several such stretches. But to count as hyperbolic it has to be larger in size than ε₂ in both, and no such range is 0.05 eV wide. Within that stretch it comes nearest at 5.89 eV, where ε is −1.9 + 8.0i across c and 2.2 + 9.3i along c."]}, "run_times": {"this_property": ["r²SCAN single point with independent-particle optics (5 atoms, 600 k-points, 63 bands, k·p interpolation between the k-points): 34 s on 4 vCPUs (AMD EPYC)."]}}